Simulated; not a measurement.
{"formula": "FeF3·9H2O", "space_group": "R3", "property": "effective masses", "method": {"name": "r²SCAN+U+rVV10 without spin–orbit coupling or phonons, as the bare bands' conductivity masses, averaged over each edge's carriers at 300 K", "program": "The DFT code and BoltzTraP2 26.3.1"}, "notes": ["A carrier's mass is the harmonic mean over directions.", "The distance to the next band is the least at one k-point, among the states within 0.1 eV of the edge.", "A density-of-states mass is that of one band with both spins which would hold as many carriers.", "The moments are held in their order, which a real crystal may have lost at 300 K. Another order, even of nearly the same energy, can halve or double a heavy mass.", "Values are capped at 50 mₑ. A heavier mass is only rough, and the interpolation's noise can make it far too light.", "These masses can depend strongly on the U, and with the same U two codes differed by a quarter in one of our tests. Real carriers in such a crystal may hop as small polarons, which are left out.", "Coordinates of k are in the reciprocal axes of the conventional cell.", "The remaining notes are on the crystal's structure and ground state.", "In our tests on oxides, the gap in r²SCAN with a U missed measured ones by 0.5 eV on average, and was about as often too wide as too narrow.", "r²SCAN+U+rVV10 can choose the wrong magnetic order, or give one to a crystal that really has none."], "caution": "Some of these results are doubtful; see the notes after them.", "values": {"electron_mass_mₑ": "over 50", "electron_masses_by_direction_mₑ": {"in the ab plane": "over 50", "along c": "over 50"}, "electron_density_of_states_mass_mₑ": 36, "effective_density_of_conduction_states_at_300_K_per_cm3": 5.5e+21, "conduction_bottom_at": "zone-boundary point k = (0.5, 0, 0.5)", "distance_to_the_next_conduction_band_of_its_spin_eV": 0.0, "distance_to_the_conduction_bottom_of_the_other_spin_eV": 2.59, "hole_mass_mₑ": 11, "hole_masses_by_direction_mₑ": {"in the ab plane": 13, "along c": 7.9}, "hole_density_of_states_mass_mₑ": 8.6, "effective_density_of_valence_states_at_300_K_per_cm3": 6.3e+20, "valence_top_at": "zone-boundary point k = (0.5, 0, 0.5)", "distance_to_the_next_valence_band_of_its_spin_eV": 0.0, "distance_to_the_valence_top_of_the_other_spin_eV": 0.34}, "structure": {"cell": {"a": 10.729, "c": 8.208}, "sites": [["Fe", "3a", 0, 0, -0.0005], ["O", "9b", 0.0024, 0.1544, 0.1392], ["O", "9b", 0.1566, 0.1526, 0.8642], ["O", "9b", 0.1859, 0.4287, 0.1033], ["H", "9b", 0.0013, 0.1874, 0.4982], ["H", "9b", 0.042, 0.8513, 0.7563], ["H", "9b", 0.075, 0.4831, 0.7893], ["H", "9b", 0.1494, 0.7424, 0.5536], ["H", "9b", 0.1778, 0.7197, 0.1543], ["H", "9b", 0.1834, 0.0414, 0.2494], ["F", "9b", 0.0858, 0.5711, 0.2491]], "relaxed_in": "r²SCAN+U+rVV10 (U = 2.5 eV on Fe)", "starting_structure": "a guess, made by putting other elements into another crystal's structure, and relaxing or resizing it with learned potentials"}, "ground_state": {"method": "r²SCAN+U+rVV10", "program": "dft", "energy_above_hull_meV_per_atom": 7, "magnetic_order": "ferromagnetic", "kind_of_order_is_decided_in_this_method": false}, "notes_on_the_results": {"notes": ["Electrons, whose edge lies at the zone-boundary point k = (0.5, 0, 0.5): 310 mₑ in the ab plane and 440 along c, with a harmonic mean of 340. Their density-of-states mass, that of one band with both spins which would hold as many carriers as all their valleys do, is 36.4 mₑ. At the edge's own wavevector, the next band of its spin lies 0.02 eV higher. Among the states within 0.1 eV of the edge, that vertical distance falls to zero. The other spin's edge lies about 2.59 eV higher.", "The remaining notes are on the crystal's structure and ground state.", "The magnetic order is undecided, since the lowest states are too close to rank with confidence.", "The gap depends on the order: in r²SCAN+U+rVV10 and on the same k-points, another state, with opposed spins and no net moment, has a gap that is 0.09 eV wider."], "on_the_method": {"known_error": "We have no test on magnets or on crystals of molecules or on bands as narrow as its electrons' and holes', whose masses depend strongly on the functional and the U, and whose real carriers often hop as small polarons."}}, "run_times": {"this_property": ["r²SCAN+U+rVV10 single point with band energies, 4 runs (31 atoms, 162 k-points, spin-polarised): from 30 s (bands at 40 k-points) to 1.7 min (bands at 320 k-points) on 16 vCPUs (Intel Xeon), summing to 5.5 min.", "BoltzTraP2, band interpolation and Boltzmann transport (31 atoms, 12 bands, 202 irreducible k-points): 6 s on 4 vCPUs (AMD EPYC).", "Together these used 88 vCPU-minutes."]}}